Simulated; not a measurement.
{"formula": "Fr2SeBr4Cl2", "space_group": "I4/mmm", "property": "electric field gradients and quadrupole couplings", "method": {"name": "r²SCAN+rVV10", "program": "dft", "known_error": "In our tests on 74 crystals, 83 quadrupole couplings of various elements lay typically 10% from the measured ones, and within 25% four times in five, though small ones can be far off."}, "notes": ["The gradients are for atoms at rest. Vzz is the tensor's principal value of largest size. A coupling is the size of eQVzz/h, for the isotope's tabulated quadrupole moment Q (Stone, IAEA, INDC(NDS)-0833, 2021).", "We haven't compared a gradient at Fr with measurement, so the known error doesn't cover it.", "The values leave out spin–orbit coupling.", "The remaining notes are on the crystal's structure and ground state.", "Nearly all the compounds of Fr from which the hull is built are copies of like elements' compounds, so a missing competing phase is likelier than usual.", "The gap of a halide in r²SCAN+rVV10 is typically 25 to 35% too narrow, by our tests."], "structure": {"cell": {"a": 7.479, "c": 10.872}, "sites": [["Fr", "4d", 0, 0.5, 0.25], ["Se", "2a", 0, 0, 0], ["Br", "8h", 0.245, 0.245, 0], ["Cl", "4e", 0, 0, 0.2236]], "relaxed_in": "r²SCAN+rVV10", "starting_structure": "a guess, made by putting other elements into another crystal's structure, with its cell estimated from like compounds, by learned potentials and a fit to DFT's volumes"}, "values": {"sites": {"Fr": {"Vzz_1e21_V_per_m2": -2.23, "asymmetry": 0.0}, "Se": {"Vzz_1e21_V_per_m2": 8.63, "asymmetry": 0.0}, "Br": {"Vzz_1e21_V_per_m2": 48.1, "asymmetry": 0.03, "isotope": "79Br", "quadrupole_coupling_size_MHz": 359, "highest_NQR_line_MHz": 179}, "Cl": {"Vzz_1e21_V_per_m2": 21.7, "asymmetry": 0.0, "Vzz_axis": "along c (towards a neighbouring Se)", "isotope": "35Cl", "quadrupole_coupling_size_MHz": 42.9, "highest_NQR_line_MHz": 21.5}}}, "ground_state": {"method": "r²SCAN+rVV10", "program": "dft", "energy_above_hull_meV_per_atom": 3, "magnetic_order": "none"}, "notes_on_the_results": {"notes": ["By Löwdin's projections, Cl's p orbital along the axis of Vzz holds 1.54 electrons, and the two across it 1.95 each on average. These counts move charge from anions to cations, so they compare only between sites with like neighbours, and to about 0.03 electron. In our tests such counts followed large changes of a gradient, but not always those of about 10%."]}, "run_times": {"this_property": ["r²SCAN+rVV10 single point with electric field gradients (9 atoms, 5×5×5 k-mesh): 32 s on 4 vCPUs (Intel Xeon).", "r²SCAN+rVV10 single point (9 atoms, 5×5×5 k-mesh): 43 s on 4 vCPUs (Intel Xeon).", "Together these used 5.0 vCPU-minutes."]}}